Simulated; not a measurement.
{"formula": "BaSn5", "space_group": "P6/mmm", "property": "relaxed structure and ground state", "method": {"name": "vdW-DF-cx", "program": "VASP 6.6.1", "in_general": "The crystal is relaxed with density functional theory in VASP, a plane-wave PAW code, using vdW-DF-cx, a nonlocal van der Waals functional, with spin. DFT starts from a learned potential's guess (PET-MAD or PET-OMat) where that lies near the starting structure, and from the starting structure too where the guess goes far. A few collinear magnetic orders are tried wherever a moment survives, and the relaxation keeps the starting symmetry unless such an order lowers it. All this is at 0 K, for perfectly ordered crystals, without zero-point energy, spin–orbit coupling or a Hubbard U. VASP gives the energies, forces and stresses, and our own optimiser moves the atoms and the cell, with the stress corrected for the finite cutoff."}, "values": {"volume_Å3_per_atom": 29.18, "density_g_per_cm3": 6.93, "formation_energy_eV_per_atom": -0.362, "band_gap_eV": 0.0, "magnetic_order": "none"}, "structure": {"cell": {"a": 5.368, "c": 7.015}, "sites": [["Ba", "1a", 0, 0, 0], ["Sn", "1b", 0, 0, 0.5], ["Sn", "4h", "1/3", "2/3", 0.2871]], "relaxed_in": "vdW-DF-cx", "starting_structure": "a calculated one from the Materials Project", "before_relaxation": {"space_group": "P6/mmm", "cell": {"a": 5.387, "c": 7.313}, "sites": [["Ba", "1a", 0, 0, 0], ["Sn", "1b", 0, 0, 0.5], ["Sn", "4h", "1/3", "2/3", 0.296]]}}, "notes_on_the_results": {"notes": ["Relaxed BaSn₅: space group P6/mmm, 6 atoms in the primitive cell, 29.18 Å³ per atom, 6.93 g/cm³", "Neighbours: Ba has 14 Sn (2 at 3.51 and 12 at 3.70 Å). Sn1 has 12 Sn at 3.44 Å and 2 Ba at 3.51 Å. Sn2 has 7 Sn (1 at 2.99, 3 at 3.10 and 3 at 3.44 Å) and 3 Ba at 3.70 Å.", "Formation energy: −0.362 eV per atom, from bcc Ba (space group Im-3m) and white Sn (space group I4_1/amd; vdW-DF-cx puts this form 56 meV per atom lower than grey Sn).", "Magnetism: no moments survive from a start with parallel spins.", "Band gap (vdW-DF-cx): none, so it is a metal. The density of states at the Fermi level, averaged over about 0.1 eV, is 0.52 per eV per atom."]}, "run_times": {"this_calculation": ["VASP, vdW-DF-cx single point, 2 runs (6 atoms): 30 s (48 k-points, spin-polarised, light settings) and 52 s (384 k-points) on 16 vCPUs (AMD EPYC).", "The learned potential PET-OMat, finite-difference Hessian to precondition DFT's relaxation, 2 runs (6 atoms): 11 to 14 s each on 4 vCPUs (AMD EPYC).", "VASP, vdW-DF-cx relaxation, 2 runs (6 atoms, 4 steps): 2.0 min (144 k-points) and 4.4 min (384 k-points) on 16 vCPUs (AMD EPYC).", "VASP, vdW-DF-cx single point with band energies (6 atoms, 384 k-points, bands at 78 k-points): 77 s on 16 vCPUs (AMD EPYC).", "Together these used 2.5 vCPU-hours."]}}